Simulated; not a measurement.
{"formula": "ZnV2O6", "space_group": "C2/m", "property": "band gap", "method": {"name": "HSE06, without phonons or spin–orbit coupling, but for the values that name the coupling", "program": "dft", "known_error": "In our tests on 25 oxides of early transition metals to which it gave 2 to 4 eV, HSE06 missed the measured gap, mostly an edge of absorption, by 0.4 eV on average, and was usually too wide."}, "notes": ["HSE06's band edges were sought on its k-mesh, at points where the ground state's bands lie at or near their edges, and where its own levels pointed to a narrower gap. So a place that symmetry doesn't fix is usually taken from those bands, and is only rough.", "Coordinates of k are in the reciprocal axes of the conventional cell.", "The remaining notes are on the crystal's structure and ground state.", "A measured crystal that otherwise matches it is reported with a distortion to a lower symmetry, which the calculated one lacks."], "values": {"band_gap_eV": 3.82, "gap_type": "indirect", "valence_top_at": "zone-boundary point k = (0.5, 0.5, −0.5)", "conduction_bottom_at": "near k = (0.53, 0.38, −0.52)", "least_direct_gap_eV": 3.85, "least_direct_gap_at": "near k = (0.5, 0.41, −0.55)", "band_gap_with_spin_orbit_eV": 3.82}, "measured": ["The measured optical gap is 2.09 eV, from a Tauc plot for an indirect gap, at an unstated temperature, by diffuse reflectance, on a powder, for the crystal whose published structure has space group C2 (Lakshminarasimhan et al., Journal of Solid State Chemistry, 2022).", "A measured optical gap includes the effect of vibrations, which usually narrow it, by as much as 1 eV in the widest gaps. The exciton's binding lowers it too, and only some calculations include that. It can lie above a calculated one where the gap is indirect or forbidden, or where it is read from a Tauc plot, which depends on the kind of transition that is assumed.", "Measured: smallest direct gap 2.6 eV (powder, diffuse reflectance)."], "structure": {"cell": {"a": 9.265, "b": 3.478, "c": 6.633, "beta": 110.35}, "sites": [["Zn", "2a", 0, 0, 0], ["V", "4i", 0.1958, 0, 0.6607], ["O", "4i", 0.0379, 0, 0.7276], ["O", "4i", 0.3059, 0, 0.4325], ["O", "4i", 0.3458, 0, 0.8888]], "relaxed_in": "r²SCAN", "starting_structure": "a measured one from the Crystallography Open Database"}, "ground_state": {"method": "r²SCAN", "program": "dft", "energy_above_hull_meV_per_atom": 4, "band_gap_eV": 2.62, "magnetic_order": "none"}, "notes_on_the_results": {"notes": ["At their nearest, the two edges' k-points lie 0.21 Å⁻¹ apart.", "Spin–orbit coupling doesn't change the gap in r²SCAN on this structure, and so is taken not to change HSE06's.", "The remaining notes are on the crystal's structure and ground state.", "The crystal's relaxation began in space group C2 with 9 atoms in the primitive cell, and ended within 0.03 Å of the higher symmetry of space group C2/m."]}, "run_times": {"this_property": ["HSE06 single point with band energies (9 atoms, 108 k-points, bands at 5 k-points): 53 s on 16 vCPUs (AMD EPYC).", "r²SCAN+SOC single point with band energies (9 atoms, 108 k-points, with a search for the band edges): 63 s on 16 vCPUs (AMD EPYC).", "Together these used 31 vCPU-minutes.", "Of these, the runs added for a study of the band edges with spin–orbit coupling used 17 vCPU-minutes."]}}